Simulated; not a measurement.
{"formula": "CaNbNi10", "space_group": "Pmmm", "property": "magnetic ground state among collinear orders", "method": {"name": "r²SCAN", "program": "dft", "known_error": "On metals of V to Ni other than oxides and halides in our tests, it told rightly whether a magnet has a net moment or is an antiferromagnet in 82 of 96, made strong magnets' net moments 14% too large on average, and gave moments to 13 of 22 that have no magnetic order. Its competing phases and elements may have used any of our builds. Put on one zero, their energies agreed within 0.13 meV per atom in nine of ten, but about one magnetic run in fifty ended in another state."}, "notes": ["The moments are spins alone, and a site's is that within a sphere whose radius is about 0.4 of its atom's shortest bond.", "A label such as Ni1 counts that element's sites, in the structure's order.", "Moments that are too large can reverse the polarisation's sign, as they do in iron.", "In our tests r²SCAN made most magnetic metals' net moments too large, a few by over half. A weak moment can be several times too large, and even a large one may not be real."], "caution": "Some of these results are doubtful; see the notes after them.", "structure": {"cell": {"a": 3.913, "b": 4.732, "c": 8.212}, "sites": [["Ca", "1a", 0, 0, 0], ["Nb", "1g", 0, 0.5, 0.5], ["Ni", "1d", 0.5, 0, 0.5], ["Ni", "1f", 0.5, 0.5, 0], ["Ni", "2q", 0, 0, 0.344], ["Ni", "2r", 0, 0.5, 0.1831], ["Ni", "4v", 0.5, 0.2572, 0.2621]], "relaxed_in": "r²SCAN", "starting_structure": "a calculated one from the Alexandria database"}, "values": {"magnetic_order": "ferromagnetic", "kind_of_order_is_decided_in_this_method": true, "net_moment_μB_per_formula_unit": 3.72, "magnetisation_T": 0.29, "site_moments_μB": {"Ca": -0.04, "Nb": -0.15, "Ni1": 0.53, "Ni2": 0.53, "Ni3": 0.33, "Ni4": 0.41, "Ni5": 0.49}, "spin_polarisation_at_fermi_level_percent": -45, "list_of_orders": [{"order": "parallel spins", "energy_meV_per_magnetic_atom": 0}, {"order": "no moments", "energy_meV_per_magnetic_atom": 24}]}, "ground_state": {"method": "r²SCAN", "program": "dft", "energy_above_hull_meV_per_atom": 89}, "notes_on_the_results": {"notes": ["By their coarse meshes of k-points, the list's energies can be several meV off.", "The polarisation is averaged over about 0.1 eV, and is negative since it favours the minority spin.", "This is the lowest state found from ten collinear starts. The list's distances and energies, per Ni, are from rougher runs with fewer k-points, on the structure relaxed from parallel spins. With the two compared states relaxed and with the full k-points, the best other state lies 24 meV per Ni higher."]}}